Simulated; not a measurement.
{"formula": "Y2BiO2", "space_group": "I4/mmm", "property": "surface energy and work function", "of": {"face": "(1 0 1)", "termination": "half a plane of Bi, with O at 0.93 Å beneath it as cut"}, "method": {"name": "r²SCAN on a slab", "program": "dft", "known_error": "In our r²SCAN tests, work functions were 0.2 eV too low on average and up to 0.7 (37 faces of 16 crystals), and five elements' mean surface energies within 21% of measurement; compounds' are untested."}, "notes": ["The surface stress is rough: in our test on one face of a metal, it went from 0.8 to 1.9 N/m with the mesh and the thickness.", "The cut leaves half of one plane on each side, and a face that ends in a whole plane can have very different values.", "The cut breaks 14.7 Y–Bi (3.56 Å), 7.4 Y–O (2.22 Å) and 7.4 Y–Y (3.51 Å) bonds per nm², for the two new faces together.", "The slab is bare and stoichiometric. A learned potential (PET-OMat) chose its cut and starting positions, from which r²SCAN relaxed it. A reconstruction may have been missed, and no other thickness was tried.", "The values leave out spin–orbit coupling."], "structure": {"cell": {"a": 3.869, "c": 13.49}, "sites": [["Y", "4e", 0, 0, 0.3314], ["Bi", "2a", 0, 0, 0], ["O", "4d", 0, 0.5, 0.25]], "relaxed_in": "r²SCAN", "starting_structure": "a calculated one from the Materials Project", "slab": {"atoms": 40, "thickness_A": 14.9, "surface_cell": {"a": 7.28, "b": 7.74, "gamma": 74.6}}}, "values": {"surface_energy_J_per_m2": 0.85, "work_function_eV": 3.94, "tensile_surface_stress_averaged_over_directions_N_per_m": 0.8, "outer_atoms_move_out_from_slab_middle_A": {"Bi": -0.59}}, "ground_state": {"method": "r²SCAN", "program": "dft", "energy_above_hull_meV_per_atom": 0, "magnetic_order": "none"}, "run_times": {"this_property": ["The learned potential PET-OMat, first guess at the structure, which DFT may not use (5 atoms): 12 s on 4 vCPUs (Intel Xeon).", "The learned potential PET-OMat, screening and relaxations of candidate slabs, 3 runs (at most 112 atoms): from 38 s (1 face) to 4.2 min (12 faces) on 16 vCPUs (AMD EPYC), summing to 5.5 min.", "r²SCAN relaxation in a fixed cell, 4 runs (cell with vacuum, 5 steps): from 58 s (20 atoms, 50 k-points) to 2.6 min (40 atoms, 25 k-points) on 16 vCPUs (AMD EPYC), summing to 6.4 min.", "r²SCAN single point, 6 runs: from 26 s (20 atoms, 98 k-points, cell with vacuum) to 1.8 min (40 atoms, 56 k-points, cell with vacuum) on 16 vCPUs, summing to 5.7 min.", "r²SCAN single point (5 atoms, 1,932 k-points): 69 s on 4 vCPUs (Intel Xeon).", "Together these used 4.8 vCPU-hours.", "These runs were for 4 cuts of its faces together."]}}